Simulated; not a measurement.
{"formula": "MoNiPt", "space_group": "Imm2", "property": "relaxed structure and formation energy", "method": {"name": "r²SCAN", "program": "dft", "known_error": "On alloys and other crystals with few anions or none in our tests, it missed measured formation enthalpies by 0.05 eV per atom and volumes by 1.5% on average. Its competing phases and elements may have used one too. Put on one zero, their energies agreed within 0.13 meV per atom in nine of ten, but about one magnetic run in fifty ended in another state."}, "notes": ["A learned potential took the relaxation's first steps, and DFT finished it. No distortion of lower symmetry was looked for, except any that an order of spins or orbitals brings, so the crystal may be unstable against one.", "The values with spin–orbit coupling rest on a further run, with no atom moved. All the others leave it out.", "The hull is built from a list of measured and predicted phases of these elements, in the same method. Most of those were relaxed by a learned potential and then loosely by DFT, which in a few left the potential's cell as it was.", "In our tests the cohesive energies of 22 transition metals missed by 0.4 eV per atom on average, and a compound carries its elements' errors in proportion.", "The states at the Fermi level are averaged over about 0.1 eV.", "The formation energy is relative to bcc Mo, ferromagnetic fcc Ni and fcc Pt.", "Our list of phases has no other structure of this formula, so none was compared."], "structure": {"cell": {"a": 2.709, "b": 3.772, "c": 8.024}, "sites": [["Mo", "2a", 0, 0, 0], ["Ni", "2a", 0, 0, 0.3421], ["Pt", "2a", 0, 0, 0.6735]], "relaxed_in": "r²SCAN", "before_relaxation": {"source": "a calculated one from the Alexandria database", "space_group": "Imm2", "cell": {"a": 2.734, "b": 3.807, "c": 8.093}, "sites": [["Mo", "2a", 0, 0, 0], ["Ni", "2a", 0, 0, 0.342], ["Pt", "2a", 0, 0, 0.6728]]}}, "values": {"formation_energy_eV_per_atom": -0.234, "energy_above_hull_meV_per_atom": 10, "cohesive_energy_eV_per_atom": 5.56, "band_gap_eV": 0.0, "states_at_fermi_level_per_eV_per_atom": 0.64, "unenhanced_sommerfeld_coefficient_mJ_per_K2_per_mol_of_atoms": 1.51, "density_g_per_cm3": 14.17, "volume_Å3_per_atom": 13.67, "magnetic_order": "none", "formation_energy_with_spin_orbit_eV_per_atom": -0.231, "band_gap_with_spin_orbit_eV": 0.0, "states_at_fermi_level_with_spin_orbit_per_eV_per_atom": 0.64, "dimensions_of_bonding": 3, "is_polar": true, "nearest_neighbours_Å": {"Mo–Pt": 2.62, "Mo–Ni": 2.64}, "neighbours": {"Mo": "5 Pt (1 at 2.62 and 4 at 2.71 Å), 5 Ni (4 at 2.64 and 1 at 2.75 Å) and 2 Mo at 2.71 Å [cuboctahedron]", "Ni": "5 Mo (4 at 2.64 and 1 at 2.75 Å), 5 Pt (1 at 2.66 and 4 at 2.69 Å) and 2 Ni at 2.71 Å [cuboctahedron]", "Pt": "5 Mo (1 at 2.62 and 4 at 2.71 Å), 5 Ni (1 at 2.66 and 4 at 2.69 Å) and 2 Pt at 2.71 Å [cuboctahedron]"}, "lowest_mixture_of_other_formulas": [{"formula": "MoNi2Pt", "space_group": "Pnma", "share_of_atoms": 0.667, "formation_energy_eV_per_atom": -0.192, "structure_is_by_analogy": true}, {"formula": "MoPt", "space_group": "Pmma", "share_of_atoms": 0.333, "formation_energy_eV_per_atom": -0.348, "structure_is_from": "the Materials Project"}], "energy_above_that_mixture_meV_per_atom": 10}, "notes_on_the_results": {"notes": ["No lower state came from starting with parallel or opposed spins."]}, "run_times": {"relaxation_and_ground_state": ["The learned potential PET-OMat, first guess at the structure, which DFT may not use (3 atoms): 10 s on 4 vCPUs (AMD EPYC).", "r²SCAN single point, 11 runs: from 5 s (3 atoms, 192 k-points, spin-polarised) to 29 s (6 atoms, 480 k-points, spin-polarised, light settings) on 4 vCPUs (AMD EPYC), summing to 2.4 min.", "r²SCAN relaxation (3 atoms, 960 k-points, 5 steps): 11 s on 4 vCPUs (AMD EPYC).", "r²SCAN relaxation (3 atoms, 5,488 k-points, 4 steps): 18 s on 16 vCPUs (Intel Xeon).", "r²SCAN single point with band energies (3 atoms, 1,125 k-points, bands at 711 k-points): 15 s on 4 vCPUs (AMD EPYC).", "r²SCAN single point with density of states (3 atoms, 3,087 k-points): 15 s on 4 vCPUs (AMD EPYC).", "r²SCAN+SOC single point with density of states (3 atoms, 3,087 k-points): 33 s on 16 vCPUs (Intel Xeon).", "Together these used 27 vCPU-minutes."]}}